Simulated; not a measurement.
{"fragment": "Co(CO)(NO)", "formula": "CoCNO2", "face": "CoSi₂(111)", "about": "Part of a network of reactions for the thermal atomic layer deposition of CoSi2 on itself. The slab was cut from the crystal at rev-vdW-DF2's lattice (a = 5.349 Å), and is 10.7 Å thick, with its lowest 50% of atoms held and Si outermost. In rev-vdW-DF2 it had the lowest surface energy of 18 endings of 9 low-index faces that aren't polar, each in its smallest cell, at chemical potentials midway between those of the film's equilibria with its two neighbouring solids. In rev-vdW-DF2's tests of this slab with Cl, CO and an adatom, a finer k-mesh than the energies' moved an energy of adsorption by up to 0.02 eV (1.6%), a wider cell (where the site was the same) by 0.01 eV (1.2%), and more held layers by 0.09 eV (7.5%), where the percentages are of those energies' mean size.", "method": "Plane-wave PAW DFT. rev-vdW-DF2 made the structures and vibrations, from starts that learned potentials proposed, and r²SCAN+rVV10, optB88-vdW and RPBE are single points on those structures. optB88-vdW is close kin to rev-vdW-DF2, so their agreement shows little, and RPBE has no dispersion, so it binds large fragments too weakly. A star marks what is adsorbed. Each fragment is alone in its cell on a clean face, where a film that grows is crowded and rough. Energies are electronic, with no zero-point energy unless they say so. The slab is Co36Si72, with its lowest 54 atoms held, in a cell of 1.12 nm² by 27.5 Å, with a dipole correction. Its k-mesh is 2×2 shifted for structures and 3×3 shifted for energies, which are extrapolated from a Gaussian smearing of 0.2 eV. Each energy had a search for lower electronic states. rev-vdW-DF2's also tested for a magnet, and the other methods have spin only where it found one. Free molecules and solids were relaxed in rev-vdW-DF2 too, in cells and meshes of their own, and each method has one cutoff for them and the slab. Atoms count as bonded within 1.22 times the sum of their covalent radii plus 0.1 Å, and hollows of different stacking aren't told apart. Wavenumbers are with the slab held still, so by the reduced mass the stretch of a bond to one of its atoms is too low, by up to about half where that atom is much the lighter.", "search": "The learned potential PET-MAD relaxed 112 starts, which were made by docking it at random sites. It then tried 96 changes to the lowest. Another learned potential relaxed 144 more starts. DFT relaxed 5 of the proposed structures.", "known_errors": ["Against 9 binding energies of H, O and small molecules on Ru, Rh and Ir, derived from measurements, the mean absolute error was 0.33 eV (29% of the mean size) in rev-vdW-DF2, 0.49 (43%) in r²SCAN+rVV10, 0.33 (29%) in optB88-vdW and 0.29 (25%) in RPBE. In rev-vdW-DF2, all of them were too strong. RPBE's error is mostly that of NH₃ and two alkanes, which it binds too weakly or not at all. In rev-vdW-DF2, 7 differences between them of over 0.2 eV (0.61 on average) were 25% off, and 100% had the right sign. So rev-vdW-DF2 missed our pass mark (0.2 eV and 25%, with differences under 50% off and 85% right in sign). Trends between faces are barely tested. No measured case had a halogen, a precursor or a large ligand, or was on Mo or a compound.", "In all 26 whole reactions that were checked against tabulated enthalpies (of metal halides, carbonyls and RuO₄), all four methods put the way from the gaseous precursor to the film too far uphill, by a mean 1.6 to 1.9 eV a molecule (47% to 57% of the mean size). Their spread doesn't show this error, and how it's shared among the steps is unknown.", "A random 75 early fragments were searched again, about three times as hard and from another seed. In rev-vdW-DF2 that found a state over 0.1 eV lower (3% of a mean formation energy) in 6 of them, by at most 0.8 eV. The larger ones among them had had about 50 to 65 starts on PET-MAD, where later ones have 112."], "first_starts_that_became_something_else_on_PET-MAD": {"Co(NO)* + CO*": 18}, "formation_energy_eV": {"reaction": "Co(solid) + CH4(g) + 2 H2O(g) + NH3(g) → Co(CO)(NO)* + 5.5 H2(g)", "rev-vdW-DF2": 3.07, "r²SCAN+rVV10": 3.7, "optB88-vdW": 2.9, "RPBE": 3.93, "range": "1.03 eV, 30% of their mean size (0.80 eV without RPBE)", "signs": "agree"}, "in_rev-vdW-DF2": {"bonded": "Co to 3 Co and 4 Si; N to 1 Co and 1 Si; O to 1 Si", "bonds_to_the_slab_Å": {"Co1–Si(s)": [2.23, 2.45, 2.46, 2.6], "Co1–Co(s)": [2.46, 2.65, 2.81], "N4–Si(s)": [1.79], "N4–Co(s)": [1.87], "O5–Si(s)": [1.81]}, "own_bonds_Å": {"Co1–C2": 1.75, "C2–O3": 1.15, "Co1–N4": 1.94, "N4–O5": 1.42}, "bader_charge_e": -1.71, "bader_charges_e": {"Co1": 0.22, "C2": 0.92, "O3": -1.1, "N4": -0.9, "O5": -0.84}, "work_function_eV": {"clean": 5.15, "with_it": 5.37}, "d_band_centre_of_the_bonded_atoms_when_clean_eV": -1.26, "largest_move_of_a_slab_atom_Å": 0.38, "poses_and_their_eV_above_it_on_the_structures_mesh": [["Co to 3 Co and 4 Si; N to 1 Co and 1 Si; O to 1 Si", 0.0], ["Co to 3 Co and 4 Si; N to 1 Co", 0.14], ["Co to 3 Co and 4 Si; N to 1 Si", 0.15], ["Co to 3 Co and 4 Si; N to 1 Co and 1 Si", 0.24]], "structure_Å": "Co1 0.00 0.00 0.87; C2 -0.21 0.58 2.51; O3 -0.31 0.99 3.59; N4 1.05 -1.64 0.98; O5 2.26 -2.06 1.59; Si(s) -0.35 -0.01 -1.55; Co(s) -2.07 -1.22 -0.58; Co(s) 1.49 -1.08 -0.76; Co(s) -0.28 2.13 -0.68; Si(s) 1.69 1.19 0.05; Si(s) -0.36 -2.51 0.28; Si(s) -2.12 0.99 0.11; Si(s) 3.37 -2.25 0.17"}, "run_times": ["a search for a fragment's poses with the learned potential PET-MAD (113 atoms): 1,453 s on 16 vCPUs (AMD EPYC).", "relaxations with a learned potential, and not DFT (113 atoms): 30 s on one shared H100.", "rev-vdW-DF2 relaxation of a slab, 6 runs (108 to 113 atoms): 32 to 345 s each on 16 vCPUs (AMD EPYC).", "rev-vdW-DF2 single point on a slab, with a search for lower electronic states, 3 runs (108 to 113 atoms): 19 to 500 s each on 16 vCPUs (AMD EPYC).", "r²SCAN+rVV10 single point on a slab, with a search for lower electronic states, 2 runs (108 to 113 atoms): 115 to 262 s each on 16 vCPUs (AMD EPYC).", "optB88-vdW single point on a slab, with a search for lower electronic states, 2 runs (108 to 113 atoms): 45 to 83 s each on 16 vCPUs (AMD EPYC).", "RPBE single point on a slab, with a search for lower electronic states, 2 runs (108 to 113 atoms): 34 to 58 s each on 16 vCPUs (AMD EPYC).", "rev-vdW-DF2 force constants of an adsorbate by finite differences in the DFT code (113 atoms): 679 s on 16 vCPUs (AMD EPYC)."]}